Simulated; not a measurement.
{"formula": "AgHgVO4", "space_group": "C2", "property": "orbital make-up of the electronic states", "method": {"name": "r²SCAN, with Löwdin's projections of the states", "program": "our DFT code", "known_error": "In our tests on 61 crystals, our DFT code and VASP agreed within 0.05 eV on a centre and 1 point on a share nine times in ten, but another choice of orbitals often changes a share by 10 to 60% of itself, and typically moves a centre by 0.1 eV, or by 0.3 for an early metal's d and 0.7 for a metal's p."}, "notes": ["Our DFT code projects the states on free atoms' orbitals, made orthogonal by Löwdin's method, and our own script averages over energy, so counts and shares are approximate.", "A shell's centre is the mean energy of the middle 80% of its filled states, over all its element's atoms, and its marks are the means around their 10% and 90% points. Its count includes its share of the bonds, so a formally empty shell has one too.", "What a shell has below the lowest energy that is counted, as in the 2s bands of N, O and F, is left out, so its count can be short.", "Energies are from the valence-band top, and states are counted down to −12 eV, or −17 for Hg 5d. A shell may have gaps between its marks, so its centre is a mean and needn't be a level. Weight in a distant band can pull a mark far out, and the centre too.", "The shares of the highest filled and the lowest empty state are means over any states that are degenerate with them. Those within 0.3 eV can differ, since a flatter band nearby can outweigh that state.", "These states are calculated without spin–orbit coupling, which would split Hg 5d.", "The remaining notes are on the crystal's structure and ground state.", "A real form can lie above another if it is made at high pressure or temperature. DFT can also misrank two forms, as r²SCAN puts rutile above anatase, and hcp Co above bcc.", "r²SCAN puts Cu's and Ag's filled d levels too high, so such a compound's gap is typically 0.8 to 1.5 eV too narrow, and can close."], "caution": "Some of these results are doubtful; see the notes after them.", "values": {"filled_shells": {"Ag 4d": {"electrons_per_atom": 9.9, "centre_eV": -1.72, "lower_mark_eV": -3.6, "upper_mark_eV": -0.6}, "Hg 5d": {"electrons_per_atom": 9.8, "centre_eV": -5.73, "lower_mark_eV": -6.9, "upper_mark_eV": -3.0}, "V 3d": {"electrons_per_atom": 3.0, "centre_eV": -3.87, "lower_mark_eV": -5.6, "upper_mark_eV": -1.7}, "O 2p": {"electrons_per_atom": 4.9, "centre_eV": -3.19, "lower_mark_eV": -5.6, "upper_mark_eV": -1.0}}, "shares_within_0.3_eV_of_the_valence_band_top_percent": {"Ag 4d": 48, "O 2p": 44, "V 3d": 3, "Hg 5d": 2, "the rest": 3}, "shares_within_0.3_eV_of_the_conduction_band_bottom_percent": {"V 3d": 24, "O 2p": 12, "Hg 5d": 3, "Ag 4d": 1, "the rest": 60}, "shares_of_the_highest_filled_state_percent": {"O 2p": 48, "Ag 4d": 45, "Hg 5d": 3, "V 3d": 3, "the rest": 2}, "shares_of_the_lowest_empty_state_percent": {"O 2p": 15, "Hg 5d": 4, "V 3d": 3, "Ag 4d": 1, "the rest": 77}}, "structure": {"cell": {"a": 10.321, "b": 5.438, "c": 7.158, "beta": 98.43}, "sites": [["Ag", "4c", 0.1331, 0, 0.2173], ["Hg", "2a", 0, 0.5253, 0], ["Hg", "2b", 0, 0.4858, 0.5], ["V", "4c", 0.187, 0.9894, 0.7283], ["O", "4c", 0.1355, 0.1364, 0.5239], ["O", "4c", 0.117, 0.1157, 0.9029], ["O", "4c", 0.1379, 0.5419, 0.2328], ["O", "4c", 0.1434, 0.6827, 0.7146]], "relaxed_in": "r²SCAN", "starting_structure": "a measured one from the Crystallography Open Database"}, "ground_state": {"method": "r²SCAN", "program": "our DFT code", "energy_above_hull_meV_per_atom": 28, "magnetic_order": "none"}, "notes_on_the_results": {"notes": ["The rest of the states lies in shells that aren't named, such as most elements' outer s, or in no orbital, as between the atoms. At the conduction-band bottom it is so large that the named shells are a poor description. Most metals' empty p shells aren't projected on, so their neighbours' counts and shares take in part of that weight.", "The remaining notes are on the crystal's structure and ground state.", "The crystal lies 28 meV per atom above another structure of this formula, one from our own calculations in space group P-1."]}, "run_times": {"this_property": ["Our DFT code, r²SCAN single point with density of states (14 atoms, 144 k-points, 1,152-point k-mesh for the density of states): 68 s on 16 vCPUs (AMD EPYC)."]}}